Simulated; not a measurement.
{"formula": "NaLi2Bi3S6", "space_group": "C2/m", "property": "refractive index and optical absorption", "method": {"name": "r²SCAN by independent particles, moved to HSE06's gap, without excitons, local fields, phonons or spin–orbit coupling", "program": "dft", "known_error": "In our tests on 54 crystals with direct gaps over 1.2 eV, it missed the refractive index measured below the gap by 3% on average, while Abbe numbers were about a quarter too high, and absorption near the edge was often only half the measured."}, "notes": ["If p, d or f levels of Bi form a band edge, spin–orbit coupling mixes them, which can brighten a weak or forbidden transition, though not one that parity forbids, and can shrink the spread between polarisations.", "The onsets share the error of HSE06's gap. In our tests on 56 compounds of Tl, Pb or Bi, HSE06 without spin–orbit coupling missed the measured gap by 0.5 eV on average, and was usually too wide.", "Coordinates of k are in the reciprocal axes of the conventional cell.", "The remaining notes are on the crystal's structure and ground state.", "Without spin–orbit coupling, the gap in r²SCAN of a compound of Pb, Bi or Po can be far wider than the real one, as it is in PbTe and Bi₂Te₃.", "With spin–orbit coupling a gap in r²SCAN is usually too narrow, so it needn't be nearer the real one than the gap without."], "caution": "Some of these results are doubtful; see the notes after them.", "structure": {"cell": {"a": 17.255, "b": 4.001, "c": 7.978, "beta": 102.6}, "sites": [["Na", "2a", 0, 0, 0], ["Li", "4i", 0.3353, 0, 0.6761], ["Bi", "2c", 0, 0, 0.5], ["Bi", "4i", 0.3322, 0, 0.1693], ["S", "4i", 0.17, 0, 0.093], ["S", "4i", 0.1696, 0, 0.5855], ["S", "4i", 0.4945, 0, 0.7438]], "relaxed_in": "r²SCAN", "starting_structure": "a calculated one from the Alexandria database"}, "values": {"refractive_index_at_long_wavelengths": 2.97, "electronic_permittivity": 8.84, "refractive_index_at_589_nm": 3.36, "refractive_index_at_589_nm_by_polarisation": {"at 38° from a": 3.22, "at 51° from c": 3.41, "along b": 3.44}, "birefringence_at_long_wavelengths": 0.173, "birefringence_at_589_nm": 0.221, "abbe_number": null, "onset_of_direct_absorption_at_1_per_μm_eV": 2.49, "onset_above_band_gap_eV": 0.42, "onset_of_direct_absorption_at_10_per_μm_eV": 3.02, "direct_absorption_at_589_nm_per_μm": 0.078, "efficiency_of_an_ideal_solar_cell_0.5_μm_thick_by_direct_absorption_percent": 13.0}, "ground_state": {"method": "r²SCAN", "program": "dft", "energy_above_hull_meV_per_atom": 6, "magnetic_order": "none"}, "notes_on_the_results": {"notes": ["Every transition is moved up by 0.28 eV, which makes the least direct gap 2.10 eV, as in HSE06. The band gap in HSE06 is 2.07 eV, and without phonons nothing is absorbed between the two.", "The transition across r²SCAN's least direct gap, at the zone-boundary point k = (1, 0, −0.5), is weak: its Kane energy 2|p|²/m is 0.57 eV, as a mean over polarisations. The first transition at that point whose mean Kane energy is 1 eV or more lies 0.94 eV higher.", "Direct absorption that is under 1 per μm, but can still matter in a thick piece, begins at the least direct gap of 2.10 eV.", "Some polarisation reaches 1 per μm at 2.18 eV, and at 2.67 eV all of them do, a spread of 0.50 eV. The first polarisation lies at 33° from c and the last at 46° from a, 89° apart.", "Up to 9 eV, the mean ε₂, smoothed by 0.1 eV, has peaks of 22 at 4.1 eV and 4.4 at 6.9 eV.", "Light of 589 nm lies above the direct gap, so the index there is the real part of a complex one, which we haven't tested and which can change fast with the wavelength. The mean index rises by 0.3752 from 656 to 486 nm, for an Abbe number of 6.3, which doesn't count, since the crystal absorbs at or near those wavelengths.", "Sunlight (AM1.5G) offers 13.0 mA/cm² above the band gap of 2.07 eV, of which a film 500 nm thick on a mirror, with no reflection at its front, absorbs 8.1. With only the radiative loss of a perfect absorber with that gap, a film's efficiency would be 13.0%.", "Spin–orbit coupling, which is left out, narrows the least direct gap by 0.69 eV, and may move the onsets by as much. The absorption at 589 nm could then be much stronger. A solar cell's efficiency could be far from this one."]}, "run_times": {"this_property": ["HSE06 single point with band energies (12 atoms, 36 k-points, bands at 6 k-points): 19 s on 16 vCPUs (AMD EPYC).", "r²SCAN single point with independent-particle optics (12 atoms, 80 k-points, 99 bands, k·p interpolation between the k-points): 39 s on 4 vCPUs (AMD EPYC).", "r²SCAN single point with independent-particle optics (12 atoms, 80 k-points, 1 k-point for the optics, 21 empty bands): 14 s on 4 vCPUs (AMD EPYC).", "Together these used 8.6 vCPU-minutes."]}}